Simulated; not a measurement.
{"formula": "Ba2Zn4Ga3Si", "space_group": "P-4m2", "property": "optical response and colour of a metal", "method": {"name": "r²SCAN", "program": "dft", "known_error": "In our tests on 21 metals, its reflectance near 633 nm missed the measured one by 4 percentage points in the median, but by 19 to 28 in copper, TiN and AuAl₂, and in an earlier test by 38 in VN."}, "notes": ["The spectrum is that of independent particles, without local fields or spin–orbit coupling. The free electrons' damping isn't calculated, but taken as 0.1 eV. The transitions between bands are smeared by 0.1 eV, and their lifetimes, which would smooth peaks and dips, are left out.", "A reflectance is a flat surface's at normal incidence, and the colour is that of its mirror reflection in daylight. They and ε are means over polarisations. The film is free-standing and has that mean ε, and the sunlight is AM1.5G. The sphere is far smaller than the wavelength, and a value for a range is a mean over photon energy. The dip is the lowest clear local minimum from 390 to 750 nm, and its place is only rough.", "The lowest plasmon is taken as the first energy at which ε₁ rises through zero with an ε₂ under 2, or under 5 if that zero is sharp. The strongest peak of energy loss can lie far higher. Over 8 eV ε₁ often grazes zero, so the plasmon can be many eV wide, and another zero could have counted. Its energy hasn't been tested against measurement."], "structure": {"cell": {"a": 4.454, "c": 10.895}, "sites": [["Ba", "2g", 0, 0.5, 0.2525], ["Zn", "1a", 0, 0, 0], ["Zn", "1b", 0.5, 0.5, 0], ["Zn", "2g", 0, 0.5, 0.6261], ["Ga", "1c", 0.5, 0.5, 0.5], ["Ga", "2g", 0, 0.5, 0.8721], ["Si", "1d", 0, 0, 0.5]], "relaxed_in": "r²SCAN", "starting_structure": "a calculated one from the Alexandria database"}, "values": {"unscreened_plasma_energy_of_free_electrons_eV": 4.52, "least_unscreened_plasma_energy_over_polarisations_eV": 3.19, "polarisation_of_plasmon_and_onset": "across c", "lowest_plasmon_eV": 11.46, "interband_onset_eV": null, "reflectance_percent": {"450 nm": 53, "550 nm": 51, "633 nm": 52, "650 nm": 52}, "permittivity_at_633_nm": {"ε1": -0.62, "ε2": 18}, "dip_in_reflectance": {"wavelength_nm": 540, "reflectance_percent": 51}, "interband_ε2": {"0.5 eV": 68, "0.75 eV": 38, "1 eV": 25, "1.25 eV": 17, "1.5 eV": 18, "2 eV": 18, "3 eV": 15, "5 eV": 5.7}, "plasmonic_quality_−ε1/ε2_at_633_nm": 0.03, "colour_CIELAB": {"L*": 77, "a*": 2, "b*": -1, "C*": 2}, "sunlight_absorbed_by_an_opaque_piece_percent": 39, "daylight_through_a_10_nm_film_percent": 26, "width_of_hyperbolic_range_eV": 0.0, "absorption_of_a_small_sphere_in_water_um2_per_um3": {"400 to 700 nm": 15, "700 to 1350 nm": 6.9}, "mean_interband_ε2_from_800_to_2500_nm": 30}, "ground_state": {"method": "r²SCAN", "program": "dft", "energy_above_hull_meV_per_atom": 72, "magnetic_order": "none"}, "notes_on_the_results": {"notes": ["The free electrons' plasma energy is 4.52 eV (5.1 across c and 3.2 along c). The plasmon is given for light polarised across c, where the crystal conducts best. With the transitions between bands, the lowest plasmon lies at 11.46 eV, where that polarisation's ε₁ rises through zero and ε₂, with the free electrons' part, is 0.59.", "For light polarised across c, the ε₂ of the transitions between bands is already over 1 at 0.3 eV, the lowest energy that is looked at, so no onset is given. A clear window, in which it stays under 1 just above the plasmon, is looked for only where the plasmon lies under 5 eV.", "At 633 nm, by axis, ε is −2.3 + 20i across c and 2.7 + 14i along c. Depending on the polarisation, it reflects 56% across c and 45% along c, a contrast of 11 points.", "The absorption of a small sphere of it in water has no strong, clear peak between 0.5 and 5 eV, but rises to 94 μm² per μm³ by 5 eV. The sphere's plasmon needs ε₁ near −3.5 and a small ε₂.", "From 1.72 eV to 2.86 eV, ε₁ is negative for one polarisation and positive for another. But to count as hyperbolic it has to be larger in size than ε₂ in both, and no such range is 0.05 eV wide. Within that stretch it comes nearest at 2.05 eV, where ε is −3.8 + 20i across c and 2.6 + 14i along c."]}, "run_times": {"this_property": ["r²SCAN single point with independent-particle optics (10 atoms, 294 k-points, 147-point k-mesh for the optics, 129 bands, k·p interpolation between the k-points): 85 s on 4 vCPUs (AMD EPYC)."]}}